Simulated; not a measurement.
{"step": "C–H + NH₃ → C–NH₂ + H₂", "site": "a dangling bond on C, backed by three C (a C on a Si site of the top layer)", "place": "0.9 Å into the 4H-SiC from interface 1, the Si face, (0001), of 4H-SiC under SiO₂", "stack": "SiO₂ on the polar faces of 4H-SiC (model 4)", "series": ["a molecule that takes the H off one passivated site (at H183, a dangling bond on C, backed by three C (a C on a Si site of the top layer)) in a stack of SiO₂ on the polar faces of 4H-SiC (model 4), by the molecule"], "model": "The clean cell has 280 atoms and is 11.1 × 11.1 Å in the plane. It repeats 15 Å of 4H-SiC and 11 Å of amorphous SiO₂, with no vacuum. In the plane the 4H-SiC has r²SCAN's lattice constant (a = 3.078 Å). The film is one small, fully bonded network of about 2.3 g/cm³, which stands in for the glass. Interface 1 has 11 Si–O bonds to the film, with one C adatom on a hollow between three Si (the H3 site) and one C atom on a Si site of the top plane. Interface 2 has six C–Si and three C–O bonds to the film. The cell is one of 48 networks that were annealed by switching bonds under a model of springs, with eight H atoms on chosen sorts of site. The learned potential PET-MAD relaxed the lowest, and r²SCAN chose among eight for a low energy, a clean gap, a small field in the channel and a usual density. The cell was aged until 47 anneals and pushes with PET-MAD proposed nothing that r²SCAN put 0.01 eV lower. r²SCAN then relaxed its atoms and its period. A real interface has many local structures, and this is only one.", "method": "Plane-wave PAW DFT in our DFT code, with waves that fade out about a cutoff of 510 eV and end at 561, the one k-point (¼, ¼, ¼) and 0.01 eV of Gaussian smearing. A model of springs sketched routes for this step, with its possible partners and the sides from which they meet. PET-MAD and another learned potential followed those, and proposed 5 routes. The meta-GGA r²SCAN took a single point at each one's top, and relaxed the ends of each, with all atoms free in a fixed lattice. It ran a climbing-image nudged elastic band of five inner images on 2 of them, and the one with about the lowest top is given, with a preference for the named bonds and for low ends. The screened hybrid HSE06 then relaxed that route's ends and band again. The values in the double range-separated hybrid HISS are single points on HSE06's structures. The values in r²SCAN+rVV10 and the GGA RPBE are single points on r²SCAN's structures. The periodic images of each stage's fitted dipole are removed by this study's own model of layered dielectrics. Every functional's start, top and end were solved with a search for lower electronic states. This is one step at one site of one model, and another mechanism can be lower. The energies have no vibrations, tunnelling or temperature.", "known_errors": "Against 10 measured activation energies of H₂'s reaction with dangling bonds and of the H's loss, with zero-point terms, HSE06 was 0.35 eV off on average (16% of their size). That missed our marks, but beat predicting no change between like cases. The others' mean misses were: HISS 0.36 eV (17%), r²SCAN 0.39 eV (18%). At the Si and Ge of a channel, its barriers counted from H₂ in the gas were on average 0.33 eV too low (21%), and its energies to free an H atom 0.48 eV too high (18%). Some of the measured barriers count from H₂ dissolved in the oxide, which could move that first error by 0.1 eV (6%) either way. Those are all in Si, SiGe, SiC or SiO₂, and no other material's, passivant's or step's energy was checked. In 162 cases drawn at random, a wider search from another seed found a top over 0.1 eV lower in r²SCAN for 11, by up to 1.05 eV (65% of its barrier). In 124 cases, VASP's r²SCAN barrier on the same structures differed by 0.01 eV on average (0.9%).", "notes": ["In HSE06 and r²SCAN the step between the relaxed ends differs from its name, as Si194–N282 also breaks."], "conventions": "The reaction energy is the end's less the start's. Each is this route's own local minimum, with the reactants or the products side by side, and their lowest form can lie well under it. Atoms keep their numbers in the clean stack, but for added ones and the site's own H, which follow those, and z runs across the layers. Each near atom is given in one periodic image, so a bond may cross the cell's edge. An IAO charge is an atom's charge in our DFT code's intrinsic atomic orbitals.", "bonds_in_HSE06": {"broken": ["C169–H281", "Si194–N282", "N282–H285"], "formed": ["C169–N282", "H281–H285"]}, "barrier_eV": {"HSE06": 3.9, "HISS": 4.02, "r²SCAN": 3.8, "r²SCAN+rVV10": 3.79, "RPBE": 4.02}, "reverse_barrier_eV": {"HSE06": 2.94, "HISS": 3.14, "r²SCAN": 2.88, "r²SCAN+rVV10": 2.9, "RPBE": 2.92}, "reaction_energy_eV": {"HSE06": 0.95, "HISS": 0.88, "r²SCAN": 0.91, "r²SCAN+rVV10": 0.89, "RPBE": 1.1}, "eV over the neutral passivated site alone and NH₃ in the gas": {"start": {"HSE06": 0.57, "HISS": 0.57, "r²SCAN": 0.29, "r²SCAN+rVV10": 0.0, "RPBE": 1.03}, "top": {"HSE06": 4.47, "HISS": 4.59, "r²SCAN": 4.09, "r²SCAN+rVV10": 3.79, "RPBE": 5.05}, "end": {"HSE06": 1.53, "HISS": 1.45, "r²SCAN": 1.21, "r²SCAN+rVV10": 0.89, "RPBE": 2.13}}, "agreement_of_the_functionals": {"spread_of_the_barrier": "0.23 eV, or 6% of HSE06's barrier", "all_give_the_reaction_energy_one_sign": true}, "paths": {"HSE06": {"distance_along_it_angstrom": [0.0, 2.27, 5.07, 7.16, 10.9, 11.74, 12.74], "uncorrected_energy_eV": [0.0, 0.2, 2.98, 3.89, 1.12, 0.96, 0.94], "lengths_angstrom": {"C169–H281": [1.09, 1.09, 1.05, 2.16, 3.91, 3.89, 4.09], "C169–N282": [4.6, 3.18, 2.48, 1.33, 1.43, 1.43, 1.43], "Si194–N282": [2.08, 3.49, 4.35, 5.36, 5.31, 5.26, 5.26], "H281–H285": [3.92, 2.81, 2.14, 1.04, 0.74, 0.74, 0.74], "N282–H285": [1.01, 1.01, 1.0, 1.52, 2.9, 2.87, 2.96]}}, "r²SCAN": {"distance_along_it_angstrom": [0.0, 2.53, 5.41, 7.37, 10.87, 11.48, 12.93], "uncorrected_energy_eV": [0.0, 0.21, 2.91, 3.79, 1.07, 1.08, 0.9], "lengths_angstrom": {"C169–H281": [1.09, 1.09, 1.06, 2.16, 3.7, 3.93, 4.08], "C169–N282": [4.61, 3.1, 2.33, 1.34, 1.42, 1.43, 1.43], "Si194–N282": [2.08, 3.54, 4.45, 5.35, 5.33, 5.31, 5.25], "H281–H285": [3.95, 2.73, 2.17, 1.07, 0.74, 0.74, 0.74], "N282–H285": [1.02, 1.01, 1.01, 1.53, 2.9, 2.9, 2.96]}}}, "hydrogen's_vibrations_in_r²SCAN": {"moving_atoms_with_all_others_held": ["H281", "H285"], "harmonic_modes_per_cm": {"start": [957, 1199, 1203, 1234, 2910, 3410], "top": ["1067i", 680, 908, 1219, 1281, 1813], "end": [125, 274, 330, 415, 582, 4477]}, "zero_point_energy_to_add_eV": {"barrier": {"H": -0.311, "D": -0.22}, "reverse_barrier": {"H": -0.019, "D": -0.013}, "reaction_energy": {"H": -0.292, "D": -0.206}}}, "rates": {"about": "Estimates as (kT/h) exp(−barrier/kT), with any zero-point term above, and with no entropy or tunnelling. They are for atoms that already lie as at that end, so the supply of a reactant isn't in them. A barrier under 0.15 eV has none, nor has a path with no top between its ends, or an end that is held or that lies over a dip. The isotope ratio is from the harmonic partition functions of the modes above. An error of 0.1 eV is a factor of 18 at 125 °C, and of 6 at 400 °C.", "forward at 125 °C": {"log10_per_second": {"HSE06": -32.5, "HISS": -34.0, "r²SCAN": -31.2, "r²SCAN+rVV10": -31.1, "RPBE": -34.0}, "spread_in_decades": 2.9, "rate_over_that_with_D_for_every_moving_H": 13.1}, "forward at 400 °C": {"log10_per_second": {"HSE06": -13.7, "HISS": -14.6, "r²SCAN": -13.0, "r²SCAN+rVV10": -12.9, "RPBE": -14.6}, "spread_in_decades": 1.7, "rate_over_that_with_D_for_every_moving_H": 4.3}, "reverse at 125 °C": {"log10_per_second": {"HSE06": -24.1, "HISS": -26.6, "r²SCAN": -23.3, "r²SCAN+rVV10": -23.5, "RPBE": -23.8}, "spread_in_decades": 3.3, "rate_over_that_with_D_for_every_moving_H": 2.5}, "reverse at 400 °C": {"log10_per_second": {"HSE06": -8.7, "HISS": -10.2, "r²SCAN": -8.3, "r²SCAN+rVV10": -8.4, "RPBE": -8.6}, "spread_in_decades": 1.9, "rate_over_that_with_D_for_every_moving_H": 2.2}}, "electrons_in_HSE06": {"gap of 4H-SiC, eV": 3.13, "start": {"iao_charges": {"H281": 0.18, "N282": -0.72, "H283": 0.31, "H284": 0.31, "H285": 0.33, "C169": -0.1}}, "top": {"iao_charges": {"H281": 0.13, "N282": -0.36, "H283": 0.33, "H284": 0.33, "H285": -0.09, "C169": -0.01}, "localised orbitals over the valence edge of 4H-SiC": [{"eV": 1.57, "spin": "both", "filling": 1.0, "largest_shares": {"C169": 0.24, "H285": 0.23, "C152": 0.06, "H281": 0.06}}]}, "end": {"iao_charges": {"H281": -0.03, "N282": -0.61, "H283": 0.29, "H284": 0.29, "H285": 0.03, "C169": 0.2}}}, "ends_in_HSE06": {"start": [{"atom": "H281", "bonds_angstrom": {"C169": 1.092}}, {"atom": "N282", "bonds_angstrom": {"H283": 1.011, "H284": 1.012, "H285": 1.013, "Si194": 2.075}, "bond_angles_degrees": [106.0, 106.1, 107.0, 107.0, 110.2, 119.8]}, {"atom": "H283", "bonds_angstrom": {"N282": 1.011}}, {"atom": "H284", "bonds_angstrom": {"N282": 1.012}}, {"atom": "H285", "bonds_angstrom": {"N282": 1.013}}, {"atom": "C169", "bonds_angstrom": {"H281": 1.092, "C153": 1.637, "C152": 1.64, "C155": 1.642}, "bond_angles_degrees": [105.0, 105.0, 105.6, 112.9, 113.5, 113.7]}], "end": [{"atom": "H281", "bonds_angstrom": {"H285": 0.738}}, {"atom": "N282", "bonds_angstrom": {"H283": 1.007, "H284": 1.008, "C169": 1.427}, "bond_angles_degrees": [109.9, 113.2, 114.0]}, {"atom": "H283", "bonds_angstrom": {"N282": 1.007}}, {"atom": "H284", "bonds_angstrom": {"N282": 1.008}}, {"atom": "H285", "bonds_angstrom": {"H281": 0.738}}, {"atom": "C169", "bonds_angstrom": {"N282": 1.427, "C152": 1.64, "C155": 1.642, "C153": 1.691}, "bond_angles_degrees": [102.4, 103.6, 110.4, 111.2, 114.2, 114.6]}]}, "near_atoms_in_HSE06_angstrom": {"start": {"H285": [-1.0, -1.49, 2.01], "H281": [0.12, 1.12, -0.69], "N282": [-0.54, -0.69, 2.41], "H283": [-0.99, 0.13, 2.03], "H284": [0.41, -0.69, 2.05], "C152": [-0.25, -0.44, -2.19], "C169": [0.13, 1.1, -1.78], "O246": [1.04, -1.93, 0.06], "O264": [-2.22, -1.03, -0.03], "Si166": [-1.99, -1.05, -1.68], "O225": [-2.8, 1.53, 0.05], "O280": [1.89, 1.37, 2.03], "C155": [1.66, 1.53, -2.2], "Si214": [-3.27, 0.06, 0.61], "O234": [3.28, 0.44, 0.07], "C153": [-1.01, 2.18, -2.24], "O226": [2.59, -1.12, 2.0], "Si202": [2.25, -2.39, 1.06], "Si192": [3.1, 0.37, 1.67], "O249": [-0.4, 2.61, 2.35], "O271": [-3.21, -0.01, 2.2], "Si190": [0.91, 2.02, 3.14], "O229": [0.26, 0.94, 4.1], "O233": [2.01, 3.42, -0.04], "Si137": [-0.28, -0.6, -4.12], "O241": [-0.82, 3.92, -0.05], "O252": [0.63, -1.81, 4.26], "Si173": [2.17, 3.3, -1.67], "O278": [1.65, -3.37, 2.22], "Si194": [-0.37, -0.51, 4.47], "Si140": [1.82, 1.58, -4.11], "Si138": [-1.12, 2.31, -4.14], "O244": [-2.03, -0.51, 4.54]}, "top, those over 0.1 Å from the start": {"H285": [0.0, 0.0, 0.0], "H281": [-0.15, -0.32, -0.98], "N282": [0.22, 1.47, -0.31], "H283": [-0.63, 1.73, 0.17], "H284": [1.05, 1.56, 0.27], "C152": [-0.33, -0.83, -2.13], "C169": [0.29, 1.7, -1.62], "O246": [1.04, -2.19, 0.05], "O264": [-2.3, -1.2, -0.04], "Si166": [-2.06, -1.22, -1.69], "O225": [-2.67, 1.45, 0.04], "C155": [1.73, 1.64, -2.18], "C153": [-1.0, 2.3, -2.22], "O271": [-3.08, -0.05, 2.2], "O229": [0.09, 0.83, 3.93], "O233": [2.12, 3.48, -0.02], "Si137": [-0.28, -0.64, -4.02], "O241": [-0.82, 4.07, -0.03], "O252": [0.29, -1.73, 3.9], "Si173": [2.26, 3.35, -1.66], "O278": [1.73, -3.43, 2.29], "Si194": [-0.44, -0.5, 4.64]}, "end, those over 0.1 Å from the start": {"H285": [-0.67, -1.06, 1.61], "H281": [-0.3, -0.54, 1.98], "N282": [0.32, 0.94, -0.34], "H283": [-0.51, 0.63, 0.14], "H284": [0.68, 1.77, 0.1], "O246": [1.01, -2.03, 0.03], "O280": [1.97, 1.44, 2.07], "O229": [0.17, 0.8, 3.93], "O252": [0.36, -1.76, 4.06], "Si194": [-0.41, -0.49, 4.67]}}, "other_routes_in_r²SCAN": ["Its top lies 0.14 eV under the given one's, and in it Si194–N282 also breaks."], "run_times": ["r²SCAN relaxation in our DFT code (280 atoms): 35 s on 16 vCPUs (AMD EPYC).", "r²SCAN single point with a search for lower states in our DFT code, 4 runs (280 to 284 atoms): 112 to 214 s each on 16 vCPUs (AMD EPYC).", "sketches of the reaction's routes from a model of springs: 4 s on 2 vCPUs (AMD EPYC).", "searches for saddles and their ends with a learned potential, and not DFT (284 atoms): 173 s on one shared H100.", "r²SCAN single point in our DFT code, 5 runs (284 atoms): 34 to 88 s each on 16 vCPUs (AMD EPYC, Intel Xeon).", "r²SCAN relaxation of a reaction's end in our DFT code, 10 runs (284 atoms): 85 to 802 s each on 16 vCPUs (AMD EPYC, Intel Xeon).", "search of the reaction's routes with the learned potential PET-MAD (284 atoms): 1,314 s on 16 vCPUs (AMD EPYC).", "r²SCAN elastic band in our DFT code, 2 runs (284 atoms): 86 to 196 s each on one H100.", "HSE06 relaxation in our DFT code (280 atoms): 266 s on 16 vCPUs (AMD EPYC).", "HSE06 single point with a search for lower states in our DFT code (280 atoms): 32 s on one H200.", "HSE06 relaxation of a reaction's end in our DFT code (284 atoms): 18 s on one H100.", "HSE06 relaxation of a reaction's end in our DFT code (284 atoms): 238 s on 16 vCPUs (AMD EPYC).", "HSE06 elastic band in our DFT code (284 atoms): 3,124 s on 32 vCPUs (AMD EPYC).", "HSE06 single point with a search for lower states in our DFT code, 3 runs (284 atoms): 31 to 34 s each on one H100.", "HISS single point with a search for lower states in our DFT code, 3 runs (284 atoms): 45 to 61 s each on one H100.", "HISS single point with a search for lower states in our DFT code (280 atoms): 51 s on one H200.", "RPBE single point with a search for lower states in our DFT code, 4 runs (280 to 284 atoms): 58 to 259 s each on 16 vCPUs (AMD EPYC, Intel Xeon).", "r²SCAN+rVV10 single point with a search for lower states in our DFT code, 4 runs (280 to 284 atoms): 80 to 622 s each on 16 vCPUs (AMD EPYC, Intel Xeon).", "r²SCAN displacements of hydrogen in our DFT code, 3 runs (284 atoms): 252 to 643 s each on 16 vCPUs (AMD EPYC, Intel Xeon)."]}